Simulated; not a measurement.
{"material": "amorphous SiO₂/largely crystalline HfO₂ with an oxide layer of 75% Ge and 25% Sr", "family": "dipole layers between amorphous silica and largely crystalline hafnia", "design": {"dopant": "Ge", "codopant": "Sr", "share": 25}, "added_cations_1e14_per_cm2": {"Ge": 5.44, "Sr": 1.81}, "method": "Learned potentials made this structure. NEP89 quenched the two films, and PET-MAD relaxed them, and then, with every mass set to 25 u, melted the middle of the stack at 5000 K, held it at 3200 K for 4.5 ps, cooled it to 1400 K in 9 ps and then to 100 K, and relaxed it. r²SCAN at 500 eV (PAW, Γ point, dipole correction) then relaxed it for up to 12 steps, towards 0.12 eV/Å. Atoms tagged 0 stayed where the potentials put them, and those tagged 2 moved as one body. The undoped stacks' and crystalline oxides' values were calculated beforehand in the DFT code, with the same PAW files. A threshold shift is the vacuum step of a blank, which is the same stack with a layer of HfO₂, less this stack's.", "check_against_measurements": "This method missed its check: for six elements, differences between mean shifts were 0.32 V off, where 0.25 was allowed and predicting no change gives 0.44. That supports a large change's direction, and not its size. The other quantities are unchecked. No measured shift was compared for Ge. Measured with Sr alone, in other stacks: the most negative of five caps of unknown dose (Kirsch et al., Applied Physics Letters, 2008), whose shifts were 0.25 to 0.6 V in size (Sivasubramani et al., VLSI Symposium 2007).", "limits": "There is no silicon channel, gate metal or fixed charge, and the layer was put at the interface by hand. The potentials have no explicit long-range electrostatics. PET-MAD's energies favour large dipoles more than r²SCAN's do, so it probably exaggerates differences between layers. The slab's free faces can set its gap. The melt's height is fixed by an assumed volume for each oxide, which the added thickness mostly repeats.", "note": "This is one small glass. Its step scatters from glass to glass by 0.6 to 1.2 V, depending on the layer, so only the mean of many is a prediction. A state's shares are as the DFT code divides it among the atoms, and another division would give other shares.", "zero_of_the_shifts": "The blank only adds HfO₂ to HfO₂, which should shift nothing, yet its vacuum step lies 0.26 ± 0.05 V from that of the stack with no layer, for an unknown cause. So the zero of these shifts is unsure by about that much, and those from the blank were mostly more negative than the measured ones.", "threshold_shift_of_all_cells_V": {"mean": -0.5, "standard_error": 0.07, "cells": 128, "mean_from_the_stack_with_no_layer": -0.235}, "r2SCAN": {"vacuum_step_hafnia_less_silica_eV": -0.557, "slab_gap_eV": 3.925, "highest_filled_state_shares": {"O": 0.95, "Si": 0.0, "Hf": 0.04, "Sr": 0.0, "Ge": 0.0}, "lowest_empty_state_shares": {"O": 0.58, "Si": 0.02, "Hf": 0.12, "Sr": 0.02, "Ge": 0.26}, "threshold_shift_V": -0.239, "largest_force_left_eV_per_angstrom": 0.12, "dopants": {"Ge": {"effective_coordination_number": 4.1, "oxygen_bond_angstrom": 1.77, "share_of_its_oxygens_on_Si": 0.17, "share_of_its_oxygens_on_Hf": 0.7}, "Sr": {"effective_coordination_number": 5.02, "oxygen_bond_angstrom": 2.527, "share_of_its_oxygens_on_Si": 0.33, "share_of_its_oxygens_on_Hf": 0.58}}, "Si_O_Si_bridges": 45, "oxygens_on_one_Si": 6, "O_O_bonds": 0}, "structure_from_the_learned_potentials": {"cell_angstrom": [10.5, 10.5, 29.0], "elements": "O Si O O Si O O O Si O O O Si Si O O Si O O Si Si Si O O O O O O O Si Si O O Si O Si Si O Si O O O O O O O Si O O Si O Si O Si O Si O O O Si O O O Si O O Si Si O O O O O O Hf O O Hf O Hf O Hf O O Hf O O O O O O Hf O O Hf Hf O O Hf O Hf O O O O O O Hf Hf Hf O Hf O Hf Hf O Hf O O O O Hf O O O Hf Hf O O Hf O O O Hf O O Hf O O O Hf O O O O O Sr O Ge O O O O Ge O Ge O O Sr Ge O O O O Ge Ge", "tags": "1110100111100111100000000110110111001101000010001111101001101001000010112221222212112121221121211111221121111122211211221122122112221211122212211111111111111111111111", "positions_angstrom": [[0.091, 7.409, 12.181], [9.847, 8.832, 11.926], [5.97, 6.15, 9.116], [5.727, 4.44, 7.344], [5.954, 8.363, 11.062], [9.86, 3.636, 5.944], [4.069, 10.345, 7.683], [7.33, 7.859, 10.348], [0.672, 0.999, 11.996], [6.776, 3.742, 9.607], [6.048, 7.898, 12.626], [3.89, 1.062, 5.34], [5.192, 7.603, 6.128], [5.982, 1.048, 10.871], [1.003, 4.986, 10.061], [3.249, 5.78, 9.119], [1.695, 6.224, 9.28], [2.062, 2.992, 5.693], [9.553, 6.292, 6.102], [6.739, 4.906, 8.501], [4.602, 10.347, 6.137], [10.162, 10.208, 6.57], [0.714, 2.523, 7.88], [4.682, 3.587, 5.256], [3.867, 2.398, 7.599], [8.008, 6.446, 13.601], [2.252, 1.224, 12.308], [0.279, 1.008, 5.773], [9.028, 2.481, 9.36], [8.412, 8.571, 9.381], [3.622, 2.554, 5.979], [1.766, 7.529, 10.305], [4.813, 1.724, 11.777], [7.419, 7.94, 13.531], [6.201, 0.14, 6.305], [4.479, 6.776, 8.972], [1.709, 7.299, 11.959], [0.479, 1.328, 10.393], [4.22, 1.172, 8.625], [3.162, 1.208, 9.834], [7.399, 4.626, 5.368], [4.439, 8.884, 5.43], [8.222, 4.952, 7.815], [5.248, 6.187, 5.333], [5.686, 1.256, 9.29], [1.017, 6.368, 7.809], [5.783, 4.693, 5.751], [9.318, 7.638, 8.438], [10.267, 1.766, 13.079], [1.691, 4.518, 11.457], [6.009, 9.977, 11.168], [3.278, 1.912, 11.297], [6.896, 1.063, 16.199], [8.778, 4.847, 6.268], [7.164, 8.863, 14.902], [7.301, 9.563, 6.808], [8.658, 9.953, 6.029], [2.913, 3.486, 11.237], [2.453, 8.069, 13.188], [10.303, 7.266, 7.193], [7.381, 1.766, 11.286], [10.142, 0.188, 8.124], [4.367, 7.405, 7.498], [7.982, 3.094, 10.466], [7.586, 9.566, 8.41], [0.325, 8.695, 6.54], [10.347, 1.604, 8.891], [0.586, 2.57, 6.265], [8.345, 4.247, 11.542], [6.732, 8.081, 6.405], [9.447, 9.235, 10.413], [4.639, 7.865, 10.227], [8.769, 9.374, 21.73], [5.27, 6.651, 21.929], [1.77, 8.126, 23.315], [6.895, 8.098, 19.824], [3.512, 1.73, 23.738], [0.016, 0.289, 22.208], [5.263, 4.122, 21.732], [0.016, 5.538, 22.215], [3.805, 1.533, 15.923], [5.272, 8.125, 23.319], [5.525, 5.336, 18.142], [3.536, 0.042, 20.095], [7.018, 0.287, 22.216], [0.618, 8.678, 17.813], [7.016, 1.727, 23.744], [6.915, 2.814, 19.91], [0.02, 9.421, 23.682], [1.768, 6.651, 21.927], [1.94, 3.298, 15.004], [8.599, 4.012, 19.732], [1.766, 1.402, 21.923], [5.401, 0.031, 18.046], [8.764, 2.874, 23.32], [1.847, 9.734, 19.39], [3.257, 8.249, 18.977], [10.349, 4.857, 15.988], [7.245, 1.321, 18.494], [8.831, 4.953, 17.908], [1.764, 2.873, 23.316], [7.023, 9.421, 23.692], [3.609, 5.415, 20.004], [3.266, 3.069, 19.015], [3.519, 6.981, 23.738], [0.618, 7.306, 15.483], [5.654, 2.564, 17.854], [5.116, 3.871, 19.453], [0.053, 3.496, 14.291], [3.762, 6.51, 17.712], [0.016, 1.726, 23.74], [3.518, 5.538, 22.214], [8.769, 6.652, 21.928], [2.582, 2.899, 16.832], [1.82, 4.492, 19.526], [8.766, 1.404, 21.926], [10.381, 6.608, 17.245], [9.228, 7.305, 19.022], [3.522, 9.424, 23.69], [0.021, 6.979, 23.743], [8.947, 2.442, 18.375], [8.766, 9.092, 19.688], [5.275, 9.372, 21.734], [5.268, 1.4, 21.93], [7.154, 5.388, 20.072], [8.771, 8.125, 23.316], [7.017, 5.537, 22.217], [10.443, 4.914, 20.154], [9.698, 9.939, 15.673], [3.517, 0.288, 22.213], [7.007, 4.17, 23.693], [1.774, 9.372, 21.729], [5.879, 4.587, 13.293], [5.264, 2.875, 23.318], [7.168, 0.109, 20.087], [10.472, 10.245, 20.077], [5.099, 9.153, 19.44], [8.758, 4.124, 21.735], [7.021, 6.977, 23.744], [1.764, 4.122, 21.733], [7.134, 6.666, 18.422], [0.009, 4.169, 23.689], [3.513, 4.172, 23.69], [3.478, 4.633, 16.772], [8.519, 8.951, 12.838], [8.487, 3.706, 14.152], [8.184, 1.183, 14.164], [5.457, 7.756, 17.857], [8.283, 9.04, 16.281], [2.427, 5.833, 12.134], [1.589, 0.56, 17.747], [0.6, 4.165, 12.522], [0.897, 3.397, 17.984], [2.106, 8.036, 14.945], [1.979, 9.73, 15.37], [9.812, 3.498, 17.092], [8.174, 9.88, 17.851], [9.882, 2.246, 15.859], [3.829, 5.004, 14.272], [5.246, 1.219, 16.723], [1.646, 6.077, 18.204], [8.363, 7.34, 16.704], [3.406, 7.174, 15.778], [0.432, 9.933, 12.316], [0.758, 9.982, 16.604], [7.558, 4.754, 13.12]]}, "structure_after_r2SCAN": {"cell_angstrom": [10.5, 10.5, 29.0], "elements": "O Si O O Si O O O Si O O O Si Si O O Si O O Si Si Si O O O O O O O Si Si O O Si O Si Si O Si O O O O O O O Si O O Si O Si O Si O Si O O O Si O O O Si O O Si Si O O O O O O Hf O O Hf O Hf O Hf O O Hf O O O O O O Hf O O Hf Hf O O Hf O Hf O O O O O O Hf Hf Hf O Hf O Hf Hf O Hf O O O O Hf O O O Hf Hf O O Hf O O O Hf O O Hf O O O Hf O O O O O Sr O Ge O O O O Ge O Ge O O Sr Ge O O O O Ge Ge", "tags": "1110100111100111100000000110110111001101000010001111101001101001000010112221222212112121221121211111221121111122211211221122122112221211122212211111111111111111111111", "positions_angstrom": [[0.014, 7.236, 12.1], [9.825, 8.689, 11.895], [5.961, 6.137, 9.122], [5.727, 4.44, 7.344], [5.944, 8.324, 11.023], [9.86, 3.636, 5.944], [4.069, 10.345, 7.683], [7.309, 7.816, 10.298], [0.657, 0.811, 11.933], [6.764, 3.709, 9.57], [6.006, 7.763, 12.541], [3.89, 1.062, 5.34], [5.192, 7.603, 6.128], [5.977, 0.999, 10.867], [1.03, 4.838, 9.958], [3.277, 5.737, 9.09], [1.71, 6.125, 9.25], [2.062, 2.992, 5.693], [9.553, 6.292, 6.102], [6.739, 4.906, 8.501], [4.602, 10.347, 6.137], [10.162, 10.208, 6.57], [0.714, 2.523, 7.88], [4.682, 3.587, 5.256], [3.867, 2.398, 7.599], [7.95, 6.242, 13.502], [2.221, 1.078, 12.285], [0.279, 1.008, 5.773], [9.024, 2.455, 9.335], [8.396, 8.556, 9.37], [3.622, 2.554, 5.979], [1.751, 7.4, 10.293], [4.787, 1.61, 11.788], [7.371, 7.727, 13.44], [6.201, 0.14, 6.305], [4.479, 6.776, 8.972], [1.639, 7.13, 11.923], [0.493, 1.257, 10.358], [4.22, 1.172, 8.625], [3.153, 1.141, 9.818], [7.399, 4.626, 5.368], [4.439, 8.884, 5.43], [8.222, 4.952, 7.815], [5.248, 6.187, 5.333], [5.68, 1.231, 9.292], [1.017, 6.368, 7.809], [5.783, 4.693, 5.751], [9.318, 7.638, 8.438], [10.15, 1.489, 12.971], [1.616, 4.335, 11.387], [6.058, 9.932, 11.179], [3.254, 1.79, 11.302], [6.803, 0.662, 16.057], [8.778, 4.847, 6.268], [7.069, 8.569, 14.827], [7.301, 9.563, 6.808], [8.658, 9.953, 6.029], [2.906, 3.365, 11.25], [2.424, 7.88, 13.115], [10.303, 7.266, 7.193], [7.365, 1.737, 11.254], [10.142, 0.188, 8.124], [4.367, 7.405, 7.498], [7.967, 3.055, 10.427], [7.586, 9.566, 8.41], [0.325, 8.695, 6.54], [10.347, 1.604, 8.891], [0.586, 2.57, 6.265], [8.35, 4.211, 11.474], [6.732, 8.081, 6.405], [9.403, 9.215, 10.423], [4.613, 7.893, 10.183], [8.657, 8.809, 21.537], [5.158, 6.087, 21.736], [1.658, 7.561, 23.122], [6.815, 7.566, 19.619], [3.399, 1.165, 23.546], [-0.096, -0.276, 22.016], [5.151, 3.557, 21.54], [-0.096, 4.973, 22.023], [3.722, 1.102, 15.696], [5.16, 7.56, 23.127], [5.442, 4.81, 17.956], [3.454, -0.48, 19.903], [6.905, -0.277, 22.023], [0.554, 8.219, 17.645], [6.903, 1.162, 23.551], [6.807, 2.293, 19.738], [-0.092, 8.856, 23.489], [1.655, 6.086, 21.734], [1.819, 2.893, 14.847], [8.478, 3.496, 19.547], [1.654, 0.837, 21.73], [5.3, -0.51, 17.805], [8.652, 2.309, 23.127], [1.761, 9.218, 19.238], [3.173, 7.737, 18.809], [10.266, 4.46, 15.864], [7.12, 0.83, 18.317], [8.666, 4.464, 17.717], [1.652, 2.308, 23.124], [6.911, 8.856, 23.5], [3.509, 4.893, 19.809], [3.132, 2.576, 18.814], [3.407, 6.416, 23.546], [0.603, 6.868, 15.31], [5.484, 2.029, 17.718], [5.007, 3.354, 19.271], [-0.05, 3.202, 14.158], [3.683, 6.0, 17.568], [-0.096, 1.162, 23.547], [3.405, 4.973, 22.021], [8.656, 6.087, 21.735], [2.477, 2.415, 16.664], [1.699, 3.996, 19.337], [8.654, 0.84, 21.734], [10.326, 6.175, 17.075], [9.153, 6.808, 18.829], [3.41, 8.859, 23.498], [-0.091, 6.414, 23.55], [8.829, 1.946, 18.181], [8.661, 8.579, 19.51], [5.163, 8.807, 21.541], [5.155, 0.836, 21.737], [7.042, 4.864, 19.884], [8.658, 7.56, 23.124], [6.904, 4.972, 22.024], [10.319, 4.397, 19.954], [9.657, 9.523, 15.534], [3.404, -0.277, 22.02], [6.895, 3.605, 23.501], [1.661, 8.808, 21.537], [5.811, 4.374, 13.117], [5.152, 2.311, 23.126], [7.013, -0.434, 19.89], [10.37, 9.716, 19.901], [5.025, 8.641, 19.245], [8.646, 3.559, 21.543], [6.909, 6.413, 23.552], [1.652, 3.558, 21.54], [7.052, 6.143, 18.218], [-0.103, 3.605, 23.497], [3.4, 3.608, 23.498], [3.379, 4.147, 16.604], [8.492, 8.771, 12.809], [8.372, 3.446, 14.038], [8.086, 0.872, 14.061], [5.372, 7.237, 17.67], [8.243, 8.624, 16.146], [2.277, 5.638, 12.128], [1.492, 0.145, 17.632], [0.498, 3.858, 12.368], [0.775, 2.932, 17.789], [2.092, 7.643, 14.855], [1.975, 9.316, 15.334], [9.684, 3.059, 16.932], [8.116, 9.446, 17.698], [9.749, 1.868, 15.649], [3.75, 4.561, 14.152], [5.129, 0.72, 16.532], [1.552, 5.604, 18.045], [8.303, 6.912, 16.507], [3.362, 6.706, 15.628], [0.488, 9.73, 12.235], [0.687, 9.566, 16.486], [7.491, 4.562, 13.042]]}, "run_times": ["melt and quench of 2 cells with the learned potential PET-MAD, 64 runs (166 atoms): 2,012 to 7,295 s each on 4 vCPUs (AMD EPYC, Intel Xeon).", "r²SCAN relaxation, 128 runs (166 atoms): 103 to 1,021 s each on 16 vCPUs (AMD EPYC, Intel Xeon).", "HSE06 single point, 4 runs (166 atoms): 735 to 802 s each on 16 vCPUs (AMD EPYC, Intel Xeon)."]}